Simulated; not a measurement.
{"material": "amorphous Ge₂₇Se₅₆Te₁₇", "family": "infrared chalcogenide glasses", "design": {"base": "Se", "second": "Ge", "second_percent": 27, "third": "Te", "third_percent": 17, "fourth": null, "fourth_percent": 0}, "nominal_atomic_percent": {"Ge": 27.0, "Se": 56.0, "Te": 17.0}, "method": "A learned potential (a NEP) cooled 6 melts of about 100 atoms (starting temperature 1200 K) at 0.7 K/ps, under 0.3 GPa, and another, PET-MAD, annealed them. r²SCAN+rVV10 then relaxed each glass's atoms and volume at 0 K. The melts were cooled under a load, which was chosen to bring six trial glasses near their measured densities. So fast a quench leaves more disorder than a real glass has, and the composition may really crystallise or unmix. VASP then calculated the cells in r²SCAN+rVV10 at one k-point, without spin. A cell counts as relaxed if no force is over 0.15 eV/Å. A learned potential proposes how the ions follow a strain or a field, and directions in which it slides are pinned. That can leave one cell's modulus a fifth too high. The moduli are Voigt's averages, an upper bound. Neighbours are counted within 0.4 Å of the sum of their covalent radii but not across four-membered rings, and their means are over the atoms. The mean bond length averages each kind of bond's median. The formation energy is from the elements' crystals and molecules, whose runs had their own cutoff and k-meshes, with no correction. The electrons' responses are plain r²SCAN's. The spectrum is of independent electrons on a finer mesh, with the empty bands raised by HSE06's shift. Tauc's line is fitted where α is 100,000 to 400,000 per cm. The index is at 1550 nm, from that spectrum alone. The index leaves out the defects' absorption, below the Tauc gap or under 0.25 eV in r²SCAN. A nearly gapless cell's index can be a fifth from the others'.", "check_against_measurements": {"summary": "Against measurements on chalcogenide films and glasses, this method's mean error, and its root-mean-square error in a change, were: density 3% low and 4% (32 cases, and 1 with no value); Young's modulus 14% low and 20% (32 cases); index 7% high and 11% (18 cases); dielectric constant κ 4% high and 24% (8 cases, and 2 with no value); Tauc gap 22% low and 29% (27 cases). Over amorphous materials of all sorts, they were 1% high and 2% for 50 bond lengths, and 1% high and 13% for 53 coordination numbers. Between like materials the Tauc gap did no better than predicting no change. There were too few cases to judge dielectric constant κ. No formation energy or thermal conductivity was compared.", "properties": {"density": {"bar": "met", "least_change_taken_as_resolved": "10%"}, "Young's modulus": {"bar": "missed, with an error in a change of 20%, against a bar of 13% and 44% for predicting no change", "least_change_taken_as_resolved": "22%"}, "refractive index": {"bar": "missed, with an error in a change of 11%, against a bar of 3.5% and 22% for predicting no change", "least_change_taken_as_resolved": "13%"}, "mean bond length": {"bar": "missed, with an error in a change of 2.7% among films, against a bar of 2% and 22% for predicting no change", "least_change_taken_as_resolved": "4%"}, "mean coordination number": {"bar": "missed, with an error in a change of 13% (15% among films), against a bar of 10% and 69% for predicting no change", "least_change_taken_as_resolved": "17%"}}, "failed": {"Tauc gap, between like materials": "an error in a change of 29%, against a bar of 9% and 24% for predicting no change"}}, "remarks": ["Tauc's line is fitted to the cells' mean r²SCAN spectrum of independent electrons, raised by that much, where α is 100,000 to 400,000 cm⁻¹."], "density_g_per_cm3": {"mean": 4.417, "standard_error": 0.032, "cells": 6}, "youngs_modulus_gpa": {"mean": 15.515, "standard_error": 0.912, "cells": 6}, "refractive_index": {"mean": 2.688, "standard_error": 0.02, "cells": 4}, "static_dielectric_constant": {"mean": 10.015, "standard_error": 0.359, "cells": 4}, "tauc_gap_ev": {"mean": 1.358, "standard_error": 0.062, "cells": 4}, "mean_coordination": {"mean": 2.553, "standard_error": 0.007, "cells": 6}, "mean_bond_length_angstrom": {"mean": 2.439, "standard_error": 0.001, "cells": 6}, "formation_energy_ev_per_atom": {"mean": -0.13, "standard_error": 0.003, "cells": 6}, "reuss_lower_bound_on_youngs_modulus_gpa": 12.88, "neighbours": {"Ge": {"Se": {"number": 3.586, "median_distance_angstrom": 2.384}, "Te": {"number": 0.377, "median_distance_angstrom": 2.617}}, "Se": {"Ge": {"number": 1.729, "median_distance_angstrom": 2.384}, "Se": {"number": 0.095, "median_distance_angstrom": 2.361}, "Te": {"number": 0.19, "median_distance_angstrom": 2.56}}, "Te": {"Ge": {"number": 0.598, "median_distance_angstrom": 2.617}, "Se": {"number": 0.627, "median_distance_angstrom": 2.56}, "Te": {"number": 0.843, "median_distance_angstrom": 2.765}}}, "spectrum": {"note": "Near and below the gap it includes the defect states that so fast a quench leaves.", "photon_energy_ev": [0.4, 0.9, 1.4, 1.9, 2.4, 2.9, 3.4, 3.9, 4.4], "epsilon_2": [0.0, 0.0, 0.124, 1.801, 3.932, 5.962, 6.847, 6.427, 6.17]}, "notes_on_the_results": {"remarks": ["HSE06's highest filled and lowest empty levels at Γ, which may be a defect's, lie 1.56, 1.32, 1.61, 1.11 eV apart in the cells. It puts the six levels on each side of the gap 0.52 eV further apart, on average, than r²SCAN does.", "The cells' own indices are 2.741, 2.671, 2.647, 2.692, and those cells' mean density is 4.430 g/cm³."]}, "run_times": ["melt and quench on a learned NEP in LAMMPS, and an anneal on PET-MAD-S 1.6, 6 runs (100 atoms): 883 to 1,049 s each on 4 vCPUs (AMD EPYC).", "r²SCAN+rVV10 relaxation in VASP, 6 runs (100 atoms): 536 to 1,686 s each on 16 vCPUs (AMD EPYC, Intel Xeon).", "r²SCAN response to a field in VASP, 4 runs (100 atoms): 1,197 to 3,983 s each on 16 vCPUs (AMD EPYC, Intel Xeon).", "r²SCAN+rVV10 force constants in VASP, 4 runs (100 atoms): 539 to 850 s each on 16 vCPUs (AMD EPYC, Intel Xeon).", "r²SCAN+rVV10 elastic constants in VASP, 6 runs (100 atoms): 771 to 2,058 s each on 16 vCPUs (AMD EPYC, Intel Xeon).", "HSE06 levels in VASP, 4 runs (100 atoms): 149 to 234 s each on 16 vCPUs (AMD EPYC, Intel Xeon).", "r²SCAN optical spectrum in VASP, 4 runs (100 atoms): 594 to 988 s each on 16 vCPUs (AMD EPYC, Intel Xeon)."]}